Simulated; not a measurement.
{"formula": "Zr8Pt3Ag", "space_group": "P4/mmm", "property": "electric field gradients and quadrupole couplings", "method": {"name": "r²SCAN", "program": "dft", "known_error": "These runs use's own PAW data, which differ from the ground state's."}, "notes": ["The gradients are for atoms at rest. Vzz is the tensor's principal value of largest size. A coupling is the size of eQVzz/h, for the isotope's tabulated quadrupole moment Q (Stone, IAEA, INDC(NDS)-0833, 2021). A site's number counts its element's sites in the structure's order.", "Spin–orbit coupling is left out, which can move the gradients at and beside Pt. In our tests it moved some heavy elements' by next to nothing, and Bi's in Bi₂Se₃ by over half."], "caution": "Some of these results are doubtful; see the notes after them.", "structure": {"cell": {"a": 3.352, "c": 21.708}, "sites": [["Zr", "2g", 0, 0, 0.1681], ["Zr", "2g", 0, 0, 0.3204], ["Zr", "2h", 0.5, 0.5, 0.0762], ["Zr", "2h", 0.5, 0.5, 0.4138], ["Pt", "1a", 0, 0, 0], ["Pt", "2h", 0.5, 0.5, 0.2446], ["Ag", "1b", 0, 0, 0.5]], "relaxed_in": "r²SCAN", "starting_structure": "a guess, made by putting other elements into another crystal's structure, and relaxing or resizing it with learned potentials"}, "values": {"sites": {"Zr1": {"Vzz_1e21_V_per_m2": 4.83, "asymmetry": 0.0, "isotope": "91Zr", "quadrupole_coupling_size_MHz": 20.6, "highest_NQR_line_MHz": 6.17}, "Zr2": {"Vzz_1e21_V_per_m2": 2.0, "asymmetry": 0.0, "isotope": "91Zr", "quadrupole_coupling_size_MHz": 8.5, "highest_NQR_line_MHz": 2.55}, "Zr3": {"Vzz_1e21_V_per_m2": 4.65, "asymmetry": 0.0, "isotope": "91Zr", "quadrupole_coupling_size_MHz": 19.8, "highest_NQR_line_MHz": 5.93}, "Zr4": {"Vzz_1e21_V_per_m2": 2.6, "asymmetry": 0.0, "isotope": "91Zr", "quadrupole_coupling_size_MHz": 11.0, "highest_NQR_line_MHz": 3.31}, "Pt1": {"Vzz_1e21_V_per_m2": -19.5, "asymmetry": 0.0, "Vzz_axis": "along c"}, "Pt2": {"Vzz_1e21_V_per_m2": -20.8, "asymmetry": 0.0, "Vzz_axis": "along c"}, "Ag": {"Vzz_1e21_V_per_m2": -6.39, "asymmetry": 0.0}}}, "ground_state": {"method": "r²SCAN", "program": "dft", "energy_above_hull_meV_per_atom": 38, "magnetic_order": "none"}, "notes_on_the_results": {"notes": ["By Löwdin's projections in the DFT code, Pt1's d orbitals hold 8.95 electrons, and dxy + dx²−y² − (dxz + dyz)/2 − dz² is +0.05, with z along the axis of Vzz; Pt2's d orbitals hold 8.95 electrons, and dxy + dx²−y² − (dxz + dyz)/2 − dz² is +0.04, with z along the axis of Vzz. These counts move charge from anions to cations, so they compare only between sites with like neighbours, and to about 0.03 electron. A positive imbalance makes Vzz more positive, but uneven p orbitals, which aren't counted, often outweigh it.", "The gradient at Pt1 and Pt2 is what is left of large parts that cancel.", "At Zr1, Zr2, Zr3, Zr4 and Ag, a coarser mesh of k-points may change the gradient by up to a quarter, or by 0.04 × 10²¹ V/m² where it is small.", "We haven't compared a gradient at Pt1 and Pt2 with measurement, so the known error doesn't cover it."]}, "run_times": {"this_property": ["r²SCAN single point with electric field gradients (12 atoms, 784 k-points): 1.9 min on 4 vCPUs (Intel Xeon).", "r²SCAN single point with electric field gradients on a coarser k-mesh as a check (12 atoms, 484 k-points): 82 s on 4 vCPUs (Intel Xeon).", "r²SCAN single point (12 atoms, 484 k-points): 35 s on 4 vCPUs (AMD EPYC).", "Together these used 15 vCPU-minutes."]}}